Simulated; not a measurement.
{"formula": "Ba4BiP2", "space_group": "I-42d", "property": "electric field gradients and quadrupole couplings", "method": {"name": "r²SCAN+rVV10", "program": "dft", "known_error": "In our tests on 74 crystals, none a known magnet or with a U, 83 quadrupole couplings lay typically 10% from the measured ones, but small ones can be far off, and in four salts with nearly degenerate d orbitals Fe's Mössbauer splittings were mostly 1.6 to 3 times too large."}, "notes": ["The gradients are for atoms at rest. Vzz is the tensor's principal value of largest size. A coupling is the size of eQVzz/h, for the isotope's tabulated quadrupole moment Q (Stone, IAEA, INDC(NDS)-0833, 2021, and for Bi arXiv:2503.19488). The gradients are calculated with harder PAW data than usual, which can change the gradients at elements other than Bi by about a tenth.", "Spin–orbit coupling is left out, which can move the gradients at and beside Bi. In our tests it moved some heavy elements' by next to nothing, and Bi's in Bi₂Se₃ by over half.", "The gradients are those of the magnetic state, whose order, uneven filling of the orbitals or slight distortion can give a site a gradient or an asymmetry that the structure's symmetry forbids. Where it makes a site's atoms differ, the largest is given. An NQR line leaves out the hyperfine field of that order, which would split it."], "caution": "Some of these results are doubtful; see the notes after them.", "values": {"sites": {"Ba": {"Vzz_1e21_V_per_m2": -7.21, "asymmetry": 0.73, "isotope": "137Ba", "quadrupole_coupling_size_MHz": 41.1, "highest_NQR_line_MHz": 22.3}, "Bi": {"Vzz_1e21_V_per_m2": 1.03, "asymmetry": 0.0, "Vzz_axis": "along c", "isotope": "209Bi", "quadrupole_coupling_size_MHz": 10.6, "highest_NQR_line_MHz": 1.76}, "P": {"Vzz_1e21_V_per_m2": -1.96, "asymmetry": 0.17}}}, "structure": {"cell": {"a": 10.041, "c": 9.992}, "sites": [["Ba", "16e", 0.0742, 0.1718, 0.3162], ["Bi", "4a", 0, 0, 0], ["P", "8d", 0.3754, 0.25, 0.125]], "relaxed_in": "r²SCAN+rVV10", "starting_structure": "a calculated one from the Alexandria database"}, "ground_state": {"method": "r²SCAN+rVV10", "program": "dft", "energy_above_hull_meV_per_atom": 89, "magnetic_order": "ferromagnetic", "kind_of_order_is_decided_in_this_method": false}, "notes_on_the_results": {"notes": ["At Bi, a coarser mesh of k-points changes the gradient by 16%.", "By Löwdin's projections, Bi's p orbital along the axis of Vzz holds 1.26 electrons, and the two across it 1.24 each on average. These counts move charge from anions to cations, so they compare only between sites with like neighbours, and to about 0.03 electron. In our tests an imbalance of under 0.2 electron followed the gradient poorly.", "At Ba and P, a coarser mesh of k-points may change the gradient by up to a quarter, or by 0.04 × 10²¹ V/m² where it is small.", "The remaining notes are on the crystal's structure and ground state.", "The magnetic order is undecided, since the lowest states are too close to rank with confidence. DFT often gives a metal weak moments that the real one lacks, so this one's may not be real.", "The moments vanish in a run with spin–orbit coupling, so the magnetic order that is given may exist only without it."]}, "run_times": {"this_property": ["r²SCAN+rVV10 single point with electric field gradients, 2 runs (14 atoms, spin-polarised, 800 eV cutoff): 5.7 min (192 k-points) and 6.1 min (8×8×8 k-mesh) on 16 vCPUs (Intel Xeon).", "r²SCAN+rVV10 single point (14 atoms, 192 k-points, spin-polarised): 1.8 min on 16 vCPUs (Intel Xeon).", "Together these used 3.6 vCPU-hours."]}}